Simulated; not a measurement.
{"formula": "AgSnO(AsO4)", "space_group": "C2/c", "property": "surface energy and band edges", "of": {"face": "(1 1 -1)", "terminations": ["Ag, with O at 0.75 Å beneath it as cut", "O, with Sn at 0.86 Å beneath it as cut"]}, "method": {"name": "r²SCAN on a slab, with HSE06 for the band edges that are marked so", "program": "dft", "known_error": "In our tests on ten faces, ionisation energies were on average 0.4 eV off in HSE06 and 0.8 in r²SCAN, and up to 1.1 and 1.7 too low (MgO), and seven faces' affinities 0.3 and 0.4 eV off on average, and up to 0.9 and 1.2; the surface energy is untested."}, "notes": ["The cut isn't flat, but goes round some atoms.", "The slab's two sides differ, so its energy and stress are their means, and any pair of numbers is in the order of the terminations.", "The slab is bare and stoichiometric. A learned potential (PET-OMat) chose its cut and starting positions, from which r²SCAN relaxed it, with its middle held. A reconstruction may have been missed.", "The values leave out spin–orbit coupling.", "The remaining notes are on the crystal's structure and ground state.", "r²SCAN puts Cu's and Ag's filled d levels too high, so such a compound's gap is typically 0.8 to 1.5 eV too narrow, and can close."], "caution": "Some of these results are doubtful; see the notes after them.", "values": {"mean_surface_energy_J_per_m2": 0.99, "ionisation_energy_eV": [6.63, 6.26], "electron_affinity_eV": [5.55, 5.18], "ionisation_energy_hse06_eV": [7.56, 7.19], "electron_affinity_hse06_eV": [5.26, 4.89], "mean_tensile_surface_stress_averaged_over_directions_N_per_m": 0.5, "outer_atoms_move_out_from_slab_middle_A": [{"Ag": -0.45}, {"O": 0.48}]}, "structure": {"cell": {"a": 6.998, "b": 9.05, "c": 7.32, "beta": 114.95}, "sites": [["Ag", "4e", 0, 0.3321, 0.25], ["Sn", "4a", 0, 0, 0], ["As", "4e", 0, 0.6819, 0.25], ["O", "4e", 0, 0.0788, 0.25], ["O", "8f", 0.1032, 0.2114, 0.6235], ["O", "8f", 0.1838, 0.4315, 0.9159]], "relaxed_in": "r²SCAN", "starting_structure": "a calculated one from the Alexandria database", "slab": {"atoms": 64, "thickness_A": 20.1, "surface_cell": {"a": 5.72, "b": 7.7, "gamma": 71.9}}}, "ground_state": {"method": "r²SCAN", "program": "dft", "energy_above_hull_meV_per_atom": 2, "magnetic_order": "none"}, "notes_on_the_results": {"notes": ["Relaxing moves Ag atoms by up to 2.1 Å, so the values are of a face that has rearranged, and may no longer end as it was cut.", "The cut breaks 7.2 Ag–O (2.29 to 2.56 Å) and 7.2 Sn–O (1.96 to 2.12 Å) bonds per nm², besides 4.8 Ag–O (2.74 Å) contacts, for the two new faces together."]}, "run_times": {"this_property": ["The learned potential PET-OMat, first guess at the structure, which DFT may not use (16 atoms): 9 s on 4 vCPUs (AMD EPYC).", "The learned potential PET-OMat, screening and relaxations of candidate slabs, 3 runs (at most 128 atoms): from 2.0 min (1 face) to 25 min (15 faces) on 16 vCPUs, summing to 30 min.", "r²SCAN relaxation in a fixed cell, 6 runs (cell with vacuum): from 29 s (96 atoms, 6 k-points, 5 steps) to 48 s (64 atoms, 9 k-points, 6 steps) on 16 vCPUs (AMD EPYC), summing to 3.5 min.", "r²SCAN single point, 9 runs (cell with vacuum): from 11 s (48 atoms, 6 k-points) to 34 s (96 atoms, 9 k-points) on 16 vCPUs (AMD EPYC), summing to 3.1 min.", "r²SCAN single point, 4 runs: from 10 s (16 atoms, 60 k-points) to 14 s (32 atoms, 6 k-points, cell with vacuum) on 4 vCPUs (AMD EPYC), summing to 49 s.", "r²SCAN single point with band energies, 3 runs (cell with vacuum): from 33 s (48 atoms, 12 k-points, bands at 29 k-points) to 63 s (96 atoms, 9 k-points, bands at 14 k-points) on 16 vCPUs (AMD EPYC), summing to 2.5 min.", "r²SCAN single point with band energies, 2 runs (16 atoms, bands at 1 k-point): 8 s (45 k-points) and 11 s (84 k-points) on 4 vCPUs (AMD EPYC).", "HSE06 single point with band energies (16 atoms, 84 k-points, bands at 2 k-points): 30 s on 16 vCPUs (AMD EPYC).", "HSE06 single point, 3 runs (cell with vacuum): from 41 s (32 atoms, 6 k-points) to 1.7 min (64 atoms, 4 k-points) on 16 vCPUs (AMD EPYC), summing to 3.5 min.", "Together these used 12 vCPU-hours.", "These runs were for 3 cuts of its faces together."]}}